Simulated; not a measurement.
{"formula": "Sc3C4", "space_group": "P4/mnc", "property": "surface energy and work function", "of": {"face": "(1 0 1)", "terminations": ["ScC, with C (out of ScC) at 0.20 Å and C at 0.47 Å beneath it as cut", "Sc (out of ScC), with C at 0.36 Å beneath it as cut"]}, "method": {"name": "r²SCAN on a slab", "program": "dft", "known_error": "In our r²SCAN tests, work functions were 0.2 eV too low on average and up to 0.7 (37 faces of 16 crystals), and five elements' mean surface energies within 21% of measurement; compounds' are untested."}, "notes": ["The surface stress is rough: in our test on one face of a metal, it went from 0.8 to 1.9 N/m with the mesh and the thickness.", "The cut isn't flat, but goes round some atoms.", "The cut breaks 33.3 Sc–Sc (3.20 to 3.69 Å) and 31.7 Sc–C (2.18 to 2.67 Å) bonds per nm², for the two new faces together.", "The slab's two sides differ, so its energy and stress are their means, and any pair of numbers is in the order of the terminations.", "The slab is bare and stoichiometric. A learned potential (PET-OMat) chose its cut and starting positions, from which r²SCAN relaxed it, with its middle held. A reconstruction may have been missed, and no other thickness was tried."], "values": {"mean_surface_energy_J_per_m2": 1.67, "work_function_eV": [2.93, 2.58], "mean_tensile_surface_stress_averaged_over_directions_N_per_m": 0.4, "outer_atoms_move_out_from_slab_middle_A": [{"Sc": -0.07, "C": -0.37}, {"Sc": -0.26}]}, "structure": {"cell": {"a": 7.502, "c": 15.034}, "sites": [["Sc", "2a", 0, 0, 0], ["Sc", "4e", 0, 0, 0.3123], ["Sc", "8h", 0.1985, 0.4032, 0], ["Sc", "16i", 0.1, 0.7127, 0.1434], ["C", "4e", 0, 0, 0.1569], ["C", "4e", 0, 0, 0.4574], ["C", "8g", 0.3502, 0.8502, 0.25], ["C", "8h", 0.1063, 0.6966, 0], ["C", "16i", 0.0975, 0.3071, 0.3322]], "relaxed_in": "r²SCAN", "starting_structure": "a calculated one from the Materials Project", "slab": {"atoms": 140, "thickness_A": 13.4, "surface_cell": {"a": 7.5, "b": 16.8, "gamma": 90.0}}}, "ground_state": {"method": "r²SCAN", "program": "dft", "energy_above_hull_meV_per_atom": 0, "magnetic_order": "none"}, "notes_on_the_results": {"notes": ["Another cut of this face gives 1.61 J/m², as the mean of its two sides."]}, "run_times": {"this_property": ["The learned potential PET-OMat, first guess at the structure, which DFT may not use (70 atoms): 10 s on 4 vCPUs (AMD EPYC).", "The learned potential PET-OMat, screening and relaxations of candidate slabs, 5 runs: from 11 s (at most 112 atoms) to 14 min (at most 200 atoms, 4 faces) on 16 vCPUs, summing to 24 min.", "r²SCAN relaxation in a fixed cell, 5 runs (cell with vacuum): from 81 s (70 atoms, 25 k-points, 11 steps) to 10 min (140 atoms, 15 k-points, 12 steps) on 16 vCPUs (AMD EPYC), summing to 29 min.", "r²SCAN single point, 8 runs: from 70 s (70 atoms, 64 k-points, cell with vacuum) to 6.2 min (140 atoms, 32 k-points, cell with vacuum) on 16 vCPUs (AMD EPYC), summing to 31 min.", "Together these used 22 vCPU-hours.", "These runs were for 5 cuts of its faces together."]}}